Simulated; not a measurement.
{"formula": "Ag5Co3F12", "space_group": "P-62m", "property": "magnetic ordering temperature, exchange couplings and magnons", "method": {"name": "r²SCAN linear response, with a classical Monte Carlo", "program": "The DFT code and UppASD 6.0.2"}, "notes": ["These values belong to the calculated collinear order, which may well not be the real one, and another order would have others.", "The spins are turned slightly, with all the electrons free to relax, and the energy is mapped on E = −Σ J e·e over pairs of unit vectors, so a positive J favours parallel spins.", "The response leaves out the U with which the crystal was relaxed.", "The Curie–Weiss temperature is much rougher than an ordering temperature, and can have the wrong sign where couplings compete.", "A coupling's neighbours are the number of such pairs that an atom of its first site has, on average.", "An element's sites are numbered as they come in the structure.", "The remaining notes are on the crystal's structure and ground state.", "r²SCAN+U can choose the wrong magnetic order, or give one to a crystal that really has none."], "caution": "Some of these results are doubtful; see the notes after them.", "values": {"curie_temperature_K": 13, "mean_field_temperature_K": 28, "curie_weiss_temperature_K": 28, "model_keeps_the_order": true, "magnon_bandwidth_meV": 8.1, "spin_wave_stiffness_meV_Å2": 7.2, "exchange_stiffness_pJ_per_m": 0.11, "mean_spins_with_what_they_induce_μB": {"Co": 3.33}, "chief_couplings": [{"pair": "Co–Co", "distance_Å": 3.15, "neighbours": 2, "J_meV": 2.85}, {"pair": "Co–Co", "distance_Å": 5.64, "neighbours": 4, "J_meV": 0.38}, {"pair": "Co–Co", "distance_Å": 6.31, "neighbours": 2, "J_meV": 0.16}, {"pair": "Co–Co", "distance_Å": 6.46, "neighbours": 8, "J_meV": -0.06}]}, "structure": {"cell": {"a": 9.888, "c": 3.153}, "sites": [["Ag", "2c", "1/3", "2/3", 0], ["Ag", "3f", 0.2783, 0, 0], ["Co", "3g", 0.658, 0, 0.5], ["F", "3f", 0.5292, 0, 0], ["F", "3f", 0.7923, 0, 0], ["F", "6k", 0.2174, 0.4455, 0.5]], "relaxed_in": "r²SCAN+U (U = 2.3 eV on Co)", "starting_structure": "a calculated one from the Alexandria database"}, "ground_state": {"method": "r²SCAN+U", "program": "dft", "energy_above_hull_meV_per_atom": 11, "magnetic_order": "ferromagnetic", "kind_of_order_is_decided_in_this_method": false}, "notes_on_the_results": {"notes": ["An oxide or a halide without a gap is often a false metal, whose couplings can be far from the real crystal's.", "In this calculation it is a metal. The moments on F1 (0.11 μB) and F2 (0.10 μB) count as induced, and not as spins. Induced moments are by Hirshfeld's partitioning.", "All of one atom's couplings add up to: Co +7.12 meV. The model fades them out between 12 and 24 Å, and each sum is of the faded ones, though the chief couplings are given whole.", "In the model this order is stable against every small turn, so no spiral, canting or other order lies lower.", "The magnons are from linear spin-wave theory without anisotropy. Their stiffness is the geometric mean of three principal values that run from 4.3 to 20 meV Å². The higher magnons would be broadened by the electrons' spin flips.", "The response is on a k-mesh of 400 points, with a smearing of 0.1 eV.", "A metal's distant couplings converge slowly. In our test on 142 metals of up to 16 atoms, by the force theorem, a k-mesh 1.5 times as fine, with the couplings faded out by 36 Å, changed the mean-field temperature by a median 1%. It changed those stiffnesses and magnon speeds that we would give as values by a median 3%, and one in ten by over 14%, and it reversed the order's stability against small turns in 9 of the metals.", "The remaining notes are on the crystal's structure and ground state.", "The magnetic order is undecided, since the lowest states are too close to rank with confidence.", "The crystal comes out as a metal with its U, which suits insulators: a U favours moments, and an order of charges or orbitals that would open a gap can be missed."]}, "run_times": {"this_property": ["r²SCAN single point (20 atoms, 56 k-points, spin-polarised, light settings): 30 s on 16 vCPUs (AMD EPYC).", "r²SCAN single point with exchange couplings (20 atoms, 400 k-points, spin-polarised): 5.5 min on 60 vCPUs (Intel Xeon).", "UppASD, classical Heisenberg Monte Carlo temperature scan with the model's ground state and spin waves (3 spins and 939 couplings per cell, supercells of some thousands of spins): 84 s on 2 vCPUs (AMD EPYC).", "Together these used 5.6 vCPU-hours."]}}